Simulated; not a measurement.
{"step": "RhH(PF3)4* → RhH(PF3)3* + PF3*", "covered_by": "NH*, 9 in the cell, or 5.7 a nm²", "face": "Rh(111)", "about": "Part of a network of reactions for the thermal atomic layer deposition of Rh on itself. The slab was cut from the crystal at rev-vdW-DF2's lattice (a = 3.811 Å), and is 6.6 Å thick, with its lowest 50% of atoms held. In rev-vdW-DF2's tests of this slab with Cl, CO and an adatom, a finer k-mesh than the energies' moved an energy of adsorption by up to 0.01 eV (0.6%), a wider cell (where the site was the same) by 0.04 eV (2.1%), and more held layers by 0.06 eV (3.0%), where the percentages are of those energies' mean size. The clean slab has no moment in rev-vdW-DF2, but r²SCAN+rVV10 has a magnetic state that is 3 meV an atom lower, which isn't used.", "method": "Plane-wave PAW DFT in our DFT code. rev-vdW-DF2 made the structures and vibrations, from starts that learned potentials proposed, and r²SCAN+rVV10, optB88-vdW and RPBE are single points on those structures. optB88-vdW is close kin to rev-vdW-DF2, so their agreement shows little. RPBE has no dispersion, so it binds large fragments too weakly, to the slab and to each other. A star marks what is adsorbed. Energies are electronic, with no zero-point energy unless they say so. PET-MAD ran with D3 dispersion. The slab is Rh100, with its lowest 50 atoms held, in a cell of 1.57 nm² by 25 Å, with a dipole correction. Its k-mesh is 2×2 shifted for structures and 3×3 for energies, which are extrapolated from a Gaussian smearing of 0.2 eV. Each energy had a search for lower electronic states. rev-vdW-DF2's also tested for a magnet, and the other methods have spin only where it found one. In a bond or a structure the slab's atoms are marked (s) and the layer's (l), and z is from the slab's highest atom under the layer alone. Atoms count as bonded within 1.22 times the sum of their covalent radii plus 0.1 Å, and hollows of different stacking aren't told apart. Wavenumbers are with the slab held still, so by the reduced mass the stretch of a bond to one of its atoms is too low, by up to about half where that atom is much the lighter. The layer is held still too, so the stretch of a heavy atom's bond to one of its light atoms can be several times too low. The layer's copies are spectators, and whatever the equation names is added to them. Every structure has that same count, which stay whole on the slab but are arranged anew, and its energy is taken against the layer alone, as its own search arranged it, which needn't be the lowest way. What is added can squeeze the spectators into the rest of a small cell, which can cost more than on a wide face at this coverage. Only a metal atom that is added, bare or in a complex, may bond to spectators, and not if one of its ligands is their like. Any other bond to one counts as another species, and so as another step. Whether such a layer would form, or last at a process's temperature, isn't tested here. Each reactant and product is at its lowest found, in a cell of its own with the whole layer. But RhH(PF3)4* was sought by landing the free molecule, so a lower form may lie behind a barrier. A path may pass through such a form, and the values still count from the given one.", "the_layer_alone_in_rev-vdW-DF2": {"copies_by_their_bonds": {"N to 3 Rh": 9}}, "search": "The learned potential PET-MAD began 18 scans and 40 guesses with the bonds half made, tried tops in 80 further arrangements of the spectators, and refined the lowest. DFT tried 3 of its lowest paths, and a lower one may exist. Moves between sites, of the spectators too, are taken to be faster than the step.", "known_errors": ["Against 15 barriers of small molecules on Ru, Rh, Ir and NiAl, derived from measurements (three are those of functionals that match molecular beams, one of them RPBE), the mean absolute error was 0.41 eV (46% of the mean size) in rev-vdW-DF2, 0.50 (55%) in r²SCAN+rVV10, 0.35 (39%) in optB88-vdW and 0.16 (18%) in RPBE. On average rev-vdW-DF2 put the 7 from the gas 0.56 eV (77%) too low, the 5 splittings on the surface 0.29 eV (31%) too low and the 3 recombinations 0.28 eV (22%) too high. In rev-vdW-DF2, 29 differences between them of over 0.2 eV (0.87 on average) were 58% off, and 86% had the right sign. So rev-vdW-DF2 missed our pass mark (0.2 eV and 25%, with differences under 50% off and 85% right in sign). RPBE met it. Trends between faces are barely tested. No measured case had a halogen, a precursor or a large ligand, or was on Mo or a silicide.", "In all 26 whole reactions that were checked against tabulated enthalpies (of metal halides, carbonyls and RuO₄), all four methods put the way from the gaseous precursor to the film too far uphill, by a mean 1.6 to 1.9 eV a molecule (47% to 57% of the mean size). Their spread doesn't show this error, and how it's shared among the steps is unknown.", "That check is of clean faces. Among spectators only two values were checked, water's binding among O on Ru and CO's barrier to burning among O on Rh (with 0.44 of a layer, against the measured 0.5), and the mean absolute error was 0.18 eV (20% of the mean size) in rev-vdW-DF2, 0.33 (37%) in r²SCAN+rVV10, 0.18 (21%) in optB88-vdW and 0.27 (30%) in RPBE. These are too few for a pass.", "A lower arrangement may exist. A fragment that is no step's reactant has seldom had such a start.", "Of 161 random states and tops on covered faces, a search twice as long from another seed found one lower by over 0.1 eV for 29 (18%), by 1.12 eV at most, and only a higher one for 25. It found one for 1 of the 2 that had none.", "In 14 random cases with no spin in the narrower cells, VASP's r²SCAN+rVV10 gave the saddles' heights over their two ends within 0.008 eV of this program's on average (1.0% of their mean size), and 0.04 eV at worst."], "outcome": "The top is a saddle that was converged on DFT's forces, with a negative curvature along its mode. DFT relaxations from its two sides gave the structures before and after it. Those could stop at 0.05 eV/Å, so either may be a shelf and no true minimum.", "top_above_the_reactants_eV": {"covered": {"r²SCAN+rVV10": 0.16, "optB88-vdW": 0.14}}, "top_above_the_free_molecule_eV": {"covered": {"r²SCAN+rVV10": -1.88, "optB88-vdW": -1.0, "RPBE": 2.13, "signs": "differ, but only by RPBE's"}, "clean": {"rev-vdW-DF2": -1.23, "r²SCAN+rVV10": -2.22, "optB88-vdW": -1.31, "RPBE": 1.43}}, "rise_of_the_top_from_the_clean_face_eV": {"r²SCAN+rVV10": 0.34, "RPBE": 0.7, "signs": "agree"}, "rates": {"about": "By transition-state theory, at kT/h over the highest in free energy of the top and the two sides, with no tunnelling, diffusion or count of equivalent paths. Where two fragments meet, a constant is per site, and is to be multiplied by both coverages. The adsorbate's atoms vibrate harmonically on a rigid slab, with imaginary modes and those under 50 cm⁻¹ raised to that, which understates the entropy of what is loosely bound. They leave out the layer's own vibrations and the entropy of its arrangements. The products apart have no energy here, so no rise to them is counted.", "°C": [200, 300, 400], "forward": {"rev-vdW-DF2_zero_point_change_to_the_top_eV": -0.01, "rev-vdW-DF2_prefactor_over_the_top_at_300_°C_per_s": "3.1e+12", "log10_rate_constant_per_s": {"rev-vdW-DF2": [11.0, 11.3, 11.5], "r²SCAN+rVV10": [10.9, 11.2, 11.4], "optB88-vdW": [11.1, 11.3, 11.5], "RPBE": [10.9, 11.2, 11.4], "range": [0.2, 0.1, 0.1], "range_without_RPBE": [0.2, 0.1, 0.1]}}, "from_the_gas": {"about": "Of an ideal gas that is trapped at every collision, and then either leaves or takes this step, on 15 sites a nm². It assumes a free way to where the path begins, which may be a ready hole in the layer, so the real chance may be orders of magnitude lower.", "collisions_per_site_and_s_at_10_Pa": [3800.0, 3400.0, 3200.0], "log10_chance_per_collision_if_the_way_in_is_free": {"rev-vdW-DF2": [0.0, -0.4, -1.2], "r²SCAN+rVV10": [0.0, 0.0, 0.0], "optB88-vdW": [0.0, -0.1, -0.7], "RPBE": [-31.0, -26.9, -24.0], "range": [31.0, 26.9, 24.0], "range_without_RPBE": [0.0, 0.4, 1.2]}}}, "in_rev-vdW-DF2": {"apart": {"RhH(PF3)4*": "Rh to 3 Rh; P to 1 Rh (×3); F to 1 Rh; H to 3 Rh"}, "along_the_path": {"before": {"eV_against_the_top_on_the_structures_mesh": -0.09, "parting_Rh1–P7_Å": 2.43, "bonded": "Rh to 3 Rh; P to 1 Rh (×3); F to 1 Rh; H to 3 Rh"}, "top": {"eV_against_the_top_on_the_structures_mesh": 0.0, "parting_Rh1–P7_Å": 2.79, "bonded": "Rh to 3 Rh; P to 2 Rh; F to 1 Rh (×2); P to 1 Rh (×2); H to 3 Rh"}, "after": {"eV_against_the_top_on_the_structures_mesh": -0.87, "parting_Rh1–P7_Å": 4.05, "bonded": "Rh to 3 Rh; P to 1 Rh (×3); H to 3 Rh"}}, "at_the_top": {"bonds_to_the_slab_Å": {"Rh1–Rh(s)": [2.87, 2.87, 2.93], "P7–Rh(s)": [2.23, 2.78], "F10–Rh(s)": [2.4], "P11–Rh(s)": [2.28], "P15–Rh(s)": [2.29], "F17–Rh(s)": [2.35], "H18–Rh(s)": [1.76, 1.78, 1.78]}, "own_bonds_Å": {"Rh1–P3": 2.18, "F2–P3": 1.58, "P3–F4": 1.58, "P3–F5": 1.58, "Rh1–P7": 2.79, "F6–P7": 1.63, "P7–F8": 1.62, "P7–F9": 1.6, "Rh1–P11": 2.35, "F10–P11": 1.7, "P11–F12": 1.61, "P11–F13": 1.62, "Rh1–P15": 2.34, "F14–P15": 1.61, "P15–F16": 1.62, "P15–F17": 1.7, "Rh1–H18": 1.82}, "bader_charge_e": -0.83, "bader_charges_e": {"Rh1": -0.05, "F2": -0.79, "P3": 2.42, "F4": -0.79, "F5": -0.79, "F6": -0.8, "P7": 2.22, "F8": -0.8, "F9": -0.81, "F10": -0.78, "P11": 2.15, "F12": -0.8, "F13": -0.8, "F14": -0.8, "P15": 2.14, "F16": -0.8, "F17": -0.78}, "work_function_eV": {"the_layer_alone": 3.68, "with_it": 4.84}, "wavenumbers_cm-1": "109i 27 41 47 61 69 74 81 86 95 112 114 120 138 153 155 161 171 173 183 186 196 204 210 237 242 266 289 309 319 358 361 385 394 397 486 490 493 503 508 523 658 698 702 716 733 745 749 820 822 828 1099 1202 1282", "to_the_nearest_spectators_Å": ["F8–H(l) 2.41", "F14–H(l) 2.43", "F16–H(l) 2.47"], "structure_Å": "Rh1 0.00 0.00 2.48; F2 -1.07 -0.67 5.50; P3 0.10 0.00 4.66; F4 0.16 1.36 5.46; F5 1.30 -0.72 5.40; F6 4.19 1.25 2.38; P7 2.64 0.82 2.10; F8 2.16 1.87 3.23; F9 2.83 -0.49 2.99; F10 -2.84 2.86 2.13; P11 -1.70 1.60 2.30; F12 -2.71 0.96 3.38; F13 -0.84 2.66 3.18; F14 -1.98 -2.06 3.16; P15 -0.64 -2.24 2.28; F16 0.43 -2.77 3.37; F17 -1.11 -3.86 2.10; H18 0.07 0.03 0.66; Rh(s) 1.57 0.79 0.14; Rh(s) -0.04 -1.66 0.14; Rh(s) -1.38 0.93 0.15; Rh(s) 4.17 0.71 -0.23; Rh(s) -2.62 3.14 -0.24; Rh(s) -1.28 -3.91 -0.24; H(l) 1.21 3.82 2.16; H(l) -3.85 -0.87 2.16; H(l) 2.56 -2.99 2.14"}}, "notes": ["RhH(PF3)4* is bound differently on the clean face (Rh to 3 Rh; P to 1 Rh (×3); H to 3 Rh), so the two faces' values are of unlike states.", "The clean face's top is no saddle.", "The two faces' tops are bound in unlike ways, so their difference includes a change of path.", "In RPBE the reactant lies above the free molecule at this structure, so barriers and rates from that state mean little there."], "doubts": ["The barrier to getting through the layer from the gas has no estimate here, and may be what limits this step.", "Some of these results are doubtful; see the notes after them."], "notes_on_the_results": {"doubts": ["In rev-vdW-DF2 2 of 5 starts of RhH(PF3)4* didn't stay as they were. The lowest of those became RhH(PF3)3* + PF3*, 0.70 eV below the given state, which may be short-lived."]}, "run_times": ["a search for a fragment's layers with the learned potential PET-MAD (162 atoms): 2,649 s on 16 vCPUs (AMD EPYC).", "anneals by molecular dynamics, and relaxations with a learned potential, and not DFT (118 atoms): 111 s on one shared H100.", "relaxations with a learned potential, and not DFT (118 atoms): 1 s on one shared H100.", "rev-vdW-DF2 relaxation of a slab in our DFT code, 4 runs (118 atoms): 83 to 121 s each on 16 vCPUs (AMD EPYC).", "rev-vdW-DF2 single point on a slab in our DFT code, with a search for lower electronic states, 4 runs (118 to 136 atoms): 56 to 2,420 s each on 16 vCPUs (AMD EPYC, Intel Xeon).", "a search for a fragment's poses with the learned potential PET-MAD (118 atoms): 1,886 s on 16 vCPUs (AMD EPYC).", "a search for a step's saddles with the learned potential PET-MAD, 2 runs (118 to 136 atoms): 1,878 to 2,668 s each on 16 vCPUs (AMD EPYC, Intel Xeon).", "a search for a fragment's poses among spectators with the learned potential PET-MAD (136 atoms): 1,863 s on 16 vCPUs (AMD EPYC).", "rev-vdW-DF2 search for a saddle and its ends in our DFT code, with the learned potential PET-MAD choosing the steps (136 atoms): 4,161 s on 16 vCPUs (Intel Xeon).", "r²SCAN+rVV10 single point on a slab in our DFT code, with a search for lower electronic states, 2 runs (118 to 136 atoms): 341 to 998 s each on 16 vCPUs (AMD EPYC, Intel Xeon).", "optB88-vdW single point on a slab in our DFT code, with a search for lower electronic states, 2 runs (118 to 136 atoms): 131 to 137 s each on 16 vCPUs (AMD EPYC).", "RPBE single point on a slab in our DFT code, with a search for lower electronic states, 2 runs (118 to 136 atoms): 91 to 106 s each on 16 vCPUs (AMD EPYC).", "rev-vdW-DF2 force constants of an adsorbate by finite differences in our DFT code, 3 runs (136 atoms): 1,355 to 3,492 s each on 16 vCPUs (AMD EPYC, Intel Xeon)."]}